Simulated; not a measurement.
{"formula": "La2MnPt4Sn3", "space_group": "P-4m2", "property": "magnetic moments under pressure", "method": {"name": "r²SCAN, from cells of slightly less and more volume with the shape and atoms relaxed, at 0 K", "program": "dft", "known_error": "In our tests of r²SCAN on three strongly magnetic metals, the net moment's fall with pressure was within 12% of the measured one in two of them, but three times too small in YFe₂, and in 29 crystals whose d ln m/d ln V was 1 or more, another meta-GGA found no magnetic order in half, and typically differed by a factor of two in the rest."}, "notes": ["The values leave out spin–orbit coupling.", "The remaining notes are on the crystal's structure and ground state.", "r²SCAN can give a metal moments that are too large, or that the real one lacks, and can choose the wrong order."], "caution": "Some of these results are doubtful; see the notes after them.", "values": {"log_moment_slope_with_log_volume": 0.3, "hydrostatic_bulk_modulus_GPa": 114}, "structure": {"cell": {"a": 4.569, "c": 10.628}, "sites": [["La", "2g", 0, 0.5, 0.2532], ["Mn", "1a", 0, 0, 0], ["Pt", "1c", 0.5, 0.5, 0.5], ["Pt", "1d", 0, 0, 0.5], ["Pt", "2g", 0, 0.5, 0.8749], ["Sn", "1b", 0.5, 0.5, 0], ["Sn", "2g", 0, 0.5, 0.6298]], "relaxed_in": "r²SCAN", "starting_structure": "a calculated one from the Alexandria database"}, "ground_state": {"method": "r²SCAN", "program": "dft", "energy_above_hull_meV_per_atom": 59, "magnetic_order": "antiferromagnetic"}, "notes_on_the_results": {"notes": ["With 2% less and more volume (steps of 0.02 in ln V), and the shape and atoms relaxed, in the same magnetic order, the pressure changes by +2.38 and −2.16 GPa, which is a bulk modulus of 114 GPa. Each 1% of volume changes a by 0.45% and c by 0.11%.", "The integral of the spin density's size, which is 0.50 μB per atom, changes by −0.62% when squeezed and by +0.60% when stretched, so d ln m/d ln V is 0.30.", "Its elastic constants didn't settle whether the structure is mechanically stable, and these results are for it with its symmetry kept."]}, "run_times": {"this_property": ["r²SCAN relaxation in a fixed cell, 7 runs (20 atoms, 192 k-points, spin-polarised): from 77 s (2 steps) to 8.0 min (3 steps) on 16 vCPUs (Intel Xeon), summing to 20 min."]}}